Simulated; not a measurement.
{"formula": "Ni2PaRuO8", "space_group": "Cmmm", "property": "magnetic ground state among collinear orders", "method": {"name": "r²SCAN+U (U = 2.4 eV on Ni)", "program": "dft", "known_error": "On oxides and halides with a U in our tests, it told rightly whether a magnet has a net moment or is an antiferromagnet in 158 of 184, missed measured ordered moments by 0.3 μB on average, and gave an order to 10 of 11 that really have none."}, "notes": ["The moments are spins alone, and a site's is that within a sphere whose radius is about 0.4 of its atom's shortest bond. That holds only a third to three quarters of a 4d or 5d ion's spin.", "A label such as O1 counts that element's sites, in the structure's order.", "The values with spin–orbit coupling rest on a further run, with no atom moved and the spins started along c. All the others leave it out.", "Moments that are too large can reverse the polarisation's sign, as they do in iron.", "Few compounds of Pa have been made, so a missing competing phase is likelier than usual.", "The magnetic orders were compared without spin–orbit coupling, which is strong on Ru, and can change which is lowest."], "caution": "Some of these results are doubtful; see the notes after them.", "structure": {"cell": {"a": 6.458, "b": 6.549, "c": 6.459}, "sites": [["Ni", "4k", 0, 0, 0.2648], ["Pa", "2b", 0.5, 0, 0], ["Ru", "2c", 0.5, 0, 0.5], ["O", "4g", 0.1888, 0, 0], ["O", "4h", 0.2147, 0, 0.5], ["O", "8n", 0, 0.302, 0.2815]], "relaxed_in": "r²SCAN+U (U = 2.4 eV on Ni)", "starting_structure": "a calculated one from the Alexandria database"}, "values": {"magnetic_order": "ferrimagnetic", "kind_of_order_is_decided_in_this_method": false, "net_moment_μB_per_formula_unit": 2.96, "magnetisation_T": 0.25, "site_moments_μB": {"Ni": 1.63, "Ru": -0.43, "O1": 0.06, "O2": 0.04}, "spin_polarisation_at_fermi_level_percent": -59, "with_spin_orbit": {"sizes_of_spin_moments_μB": {"Ni": 1.63, "Ru": 0.45}, "net_spin_moment_μB_per_formula_unit": 2.89}, "without_it_on_the_same_k_points": {"sizes_of_spin_moments_μB": {"Ni": 1.63, "Ru": 0.43}, "net_spin_moment_μB_per_formula_unit": 2.96}, "list_of_orders": [{"order": "parallel spins on Ni with Ru opposed", "energy_meV_per_magnetic_atom": 0}, {"order": "spins opposed in none of the Ni–Ni pairs at 3.04 Å, all at 3.42 Å and all at 4.60 Å", "energy_meV_per_magnetic_atom": 2.8}, {"order": "spins opposed in none of the Ni–Ni pairs at 3.04 Å, all at 3.42 Å and none at 4.60 Å", "energy_meV_per_magnetic_atom": 6.5}, {"order": "spins opposed in half of the Ni–Ni pairs at 3.04 Å, half at 3.42 Å and 3/4 at 4.60 Å", "energy_meV_per_magnetic_atom": 14.2}, {"order": "spins opposed in all of the Ni–Ni pairs at 3.04 Å, all at 3.42 Å and none at 4.60 Å", "energy_meV_per_magnetic_atom": 33}]}, "ground_state": {"method": "r²SCAN+U", "program": "dft", "energy_above_hull_meV_per_atom": 82}, "notes_on_the_results": {"notes": ["By their coarse meshes of k-points, the list's energies can be several meV off.", "The polarisation is averaged over about 0.1 eV, and is negative since it favours the minority spin.", "The magnetic order is undecided, since the lowest states are too close to rank with confidence. One of them has opposed spins and no net moment, and the values are for another.", "This is the lowest state found from 16 collinear starts. The list's distances and energies, per Ni, are from rougher runs with fewer k-points, on the structure relaxed from parallel spins. With the two compared states relaxed and with the full k-points, the best other state whose large spins aren't parallel lies 2.3 meV per Ni higher. The list leaves out further states, from +15.3 up.", "The electrons with a U may settle in several states, and this is the lowest that a search found in this cell.", "It isn't a half-metal: the majority spin has a gap of 0.25 eV, but the Fermi level lies 0.05 eV below it.", "The crystal comes out as a metal with its U, which suits insulators: a U favours moments, and an order of charges or orbitals that would open a gap can be missed.", "Spin–orbit coupling takes the ground state's density of states at the Fermi level from 0.18 to 0.22 per eV per atom."]}}